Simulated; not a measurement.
{"formula": "KCeCoSe3", "space_group": "Cmcm", "property": "relaxed structure and formation energy", "method": {"name": "r²SCAN+rVV10", "program": "dft", "known_error": "On compounds with a large volume per atom in our tests, it missed measured formation enthalpies by 0.06 eV per atom and volumes by 1.7% on average. Its competing phases and elements may have used any of our builds. Put on one zero, their energies agreed within 0.13 meV per atom in nine of ten, but about one magnetic run in fifty ended in another state."}, "notes": ["A learned potential took the relaxation's first steps, and DFT finished it. No distortion of lower symmetry was looked for, except any that an order of spins or orbitals brings, so the crystal may be unstable against one.", "The hull is built from a list of measured and predicted phases of these elements, in the same method. Most of those were relaxed by a learned potential and then loosely by DFT, which in a few left the potential's cell as it was.", "In our tests the cohesive energies of 22 transition metals missed by 0.4 eV per atom on average, and a compound carries its elements' errors in proportion.", "A label such as Se1 counts that element's sites, in the structure's order.", "Our list of phases has no other structure of this formula, so none was compared.", "r²SCAN leaves the 4f electron of trivalent Ce at the Fermi level, which can make an insulator a metal. A partly filled 4f shell has several states in r²SCAN, and a calculation can end in one that is up to 0.1 eV per atom above the lowest.", "Without a U, r²SCAN+rVV10 can turn an insulating sulfide or selenide with moments into a metal, as r²SCAN did GaV₄S₈ in our tests, though most such metals had no gap in HSE06 either.", "r²SCAN+rVV10 can give a metal moments that are too large, or that the real one lacks, and can choose the wrong order.", "The moment on Ce is the spin alone, without the orbital moment, which opposes the spin and is usually larger.", "r²SCAN puts the magnetic metals Cr, Fe and Co too low in energy beside many of their compounds, so this crystal's energy above the hull may be too high."], "caution": "Some of these results are doubtful; see the notes after them.", "structure": {"cell": {"a": 4.172, "b": 14.315, "c": 11.015}, "sites": [["K", "4c", 0, 0.257, 0.25], ["Ce", "4a", 0, 0, 0], ["Co", "4c", 0, 0.5333, 0.25], ["Se", "4c", 0, 0.9339, 0.25], ["Se", "8f", 0, 0.3691, 0.5724]], "relaxed_in": "r²SCAN+rVV10", "before_relaxation": {"source": "a calculated one from the Alexandria database", "space_group": "Cmcm", "cell": {"a": 4.129, "b": 14.756, "c": 10.885}, "sites": [["K", "4c", 0, 0.2548, 0.25], ["Ce", "4a", 0, 0, 0], ["Co", "4c", 0, 0.5275, 0.25], ["Se", "4c", 0, 0.9348, 0.25], ["Se", "8f", 0, 0.375, 0.5729]]}}, "values": {"formation_energy_eV_per_atom": -1.417, "energy_above_hull_meV_per_atom": 36, "cohesive_energy_eV_per_atom": 4.48, "band_gap_eV": 0.0, "states_at_fermi_level_per_eV_per_atom": 0.4, "unenhanced_sommerfeld_coefficient_mJ_per_K2_per_mol_of_atoms": 0.95, "density_g_per_cm3": 4.8, "volume_Å3_per_atom": 27.41, "magnetic_order": "antiferromagnetic", "kind_of_order_is_decided_in_this_method": false, "net_moment_μB_per_formula_unit": 0.0, "dimensions_of_bonding": 3, "is_polar": false, "nearest_neighbours_Å": {"Co–Se": 2.4, "Ce–Se": 2.91, "K–Se": 3.28}, "neighbours": {"K": "8 Se (2 at 3.28, 4 at 3.38 and 2 at 3.90 Å) and 2 Co at 3.82 Å [1 more Se at 4.63 Å]", "Ce": "6 Se at 2.91 Å [CeSe₆ octahedron]", "Co": "4 Se (2 at 2.40 and 2 at 2.53 Å) [CoSe₄ tetrahedron]", "Se1": "2 Co at 2.53 Å (111° apart), 2 Ce at 2.91 Å and 2 K at 3.28 Å", "Se2": "1 Co at 2.40 Å, 2 Ce at 2.91 Å and 3 K (2 at 3.38 and 1 at 3.90 Å)"}, "shortest_distances_of_other_pairs_Å": {"Ce–Co": 3.49}, "lowest_mixture_of_other_formulas": [{"formula": "KCeSe2", "space_group": "R-3m", "share_of_atoms": 0.667, "formation_energy_eV_per_atom": -2.028, "structure_is_by_analogy": true}, {"formula": "Co3Se4", "space_group": "Fd-3m", "share_of_atoms": 0.292, "formation_energy_eV_per_atom": -0.346, "structure_is_from": "the Materials Project"}, {"formula": "Co", "share_of_atoms": 0.042}], "energy_above_that_mixture_meV_per_atom": 36}, "notes_on_the_results": {"notes": ["The states at the Fermi level are averaged over about 0.1 eV. Its bands overlap so little that this average may be what gives it most of them, so they and the Sommerfeld coefficient are only rough.", "Through its 6 Se, Ce shares edges with 2 Ce and 4 Co, and corners with 2 Ce (Ce–Se–Ce 142°). Through its 4 Se, Co shares edges with 4 Ce, and corners with 2 Co (Co–Se–Co 111°). That count leaves out K.", "The formation energy is relative to bcc K, fcc Ce, ferromagnetic fcc Co (lower in r²SCAN+rVV10 than its usual form) and trigonal Se.", "The magnetic order is undecided, since the lowest states are too close to rank with confidence.", "Any gap is under 0.05 eV, as the valence and conduction bands touch or nearly do. They are at most 0.01 eV apart."]}, "run_times": {"relaxation_and_ground_state": ["The learned potential PET-OMat, first guess at the structure, which DFT may not use (12 atoms): 13 s on 4 vCPUs (Intel Xeon).", "r²SCAN+rVV10 single point, 2 runs (12 atoms): 27 s (144 k-points, light settings) and 41 s (48 k-points, spin-polarised) on 4 vCPUs (Intel Xeon).", "r²SCAN+rVV10 single point, 11 runs (spin-polarised): from 13 s (12 atoms, 144 k-points, light settings) to 1.8 min (24 atoms, 72 k-points, light settings) on 16 vCPUs, summing to 8.2 min.", "r²SCAN+rVV10 relaxation (12 atoms, 144 k-points, spin-polarised, 6 steps): 43 s on 16 vCPUs (Intel Xeon).", "r²SCAN+rVV10 single point, 2 runs (spin-polarised, light settings): 3.2 min (12 atoms, 144 k-points) and 4.0 min (24 atoms, 72 k-points) on 16 vCPUs (Intel Xeon).", "r²SCAN+rVV10 single point with band energies (24 atoms, 144 k-points, bands at 86 k-points, spin-polarised): 2.5 min on 16 vCPUs (Intel Xeon).", "Together these used 5.1 vCPU-hours."]}}